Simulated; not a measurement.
{"formula": "K3Sc3NpS8", "space_group": "R-3m", "property": "band gap", "method": {"name": "HSE06, without phonons or spin–orbit coupling", "program": "dft", "known_error": "We have no test on such magnets, and in our tests on four magnetic dioxides of actinides HSE06 missed the measured gap by 0.3 eV on average."}, "notes": ["Whether the gap is direct is judged in the zone of the magnetic cell, which is twice as large as the crystal's primitive cell and folds its bands.", "Spin–orbit coupling, which is left out, splits a partly filled f shell, and may change this gap markedly.", "The remaining notes are on the crystal's structure and ground state.", "A partly filled 5f shell has several states in r²SCAN, and a calculation can end in one that is up to 0.1 eV per atom above the lowest, with another gap and another ranking of the magnetic orders.", "The ground state's moments on neptunium are the spins alone, without the orbital moments that spin–orbit coupling brings. The real moments on neptunium, and their order, may be quite different, or they may vanish.", "r²SCAN puts the filled 5f levels of neptunium too high and the empty ones too low, so the real gap may be much wider than r²SCAN's.", "r²SCAN+rVV10 can choose the wrong magnetic order, or give one to a crystal that really has none."], "structure": {"cell": {"a": 7.63, "c": 22.021}, "sites": [["K", "9d", 0.5, 0, 0.5], ["Sc", "9e", 0.5, 0, 0], ["Np", "3a", 0, 0, 0], ["S", "6c", 0, 0, 0.2694], ["S", "18h", 0.1617, 0.8383, 0.6011]], "relaxed_in": "r²SCAN+rVV10", "starting_structure": "a calculated one from the Alexandria database"}, "values": {"band_gap_eV": 2.84, "gap_type": "indirect", "least_direct_gap_eV": 3.01, "band_gap_with_spin_orbit_eV": null}, "ground_state": {"method": "r²SCAN+rVV10", "program": "dft", "energy_above_hull_meV_per_atom": 23, "band_gap_eV": 1.02, "band_gap_with_spin_orbit_eV": 1.27, "magnetic_order": "antiferromagnetic"}, "notes_on_the_results": {"notes": ["HSE06 with spin–orbit coupling isn't set up here for magnets. The change that the coupling makes in r²SCAN+rVV10 would leave a gap of 3.09 eV, but what it does to this partly filled shell there needn't hold in HSE06."]}, "run_times": {"this_property": ["HSE06 single point with band energies, 2 runs (30 atoms, 15 k-points, bands at 7 k-points, spin-polarised): 11 to 19 min each on 32 vCPUs (Intel Xeon).", "PBEsol+U single point, 2 runs (30 atoms, 4 k-points, spin-polarised): 26 to 38 s each on 4 vCPUs.", "PBEsol+U search for the lowest filling of the orbitals (30 atoms, 4 k-points, spin-polarised, light settings): 2.0 min on 4 vCPUs (Intel Xeon).", "Together these used 16 vCPU-hours."]}}